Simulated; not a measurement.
{"step": "NH* + O* → OH* + N*", "face": "Rh(111)", "about": "Part of a network of reactions for the thermal atomic layer deposition of Rh on itself. The slab was cut from the crystal at rev-vdW-DF2's lattice (a = 3.811 Å), and is 6.6 Å thick, with its lowest 50% of atoms held. In rev-vdW-DF2's tests of this slab with Cl, CO and an adatom, a finer k-mesh than the energies' moved an energy of adsorption by up to 0.01 eV (0.6%), a wider cell (where the site was the same) by 0.04 eV (2.1%), and more held layers by 0.06 eV (3.0%), where the percentages are of those energies' mean size. The clean slab has no moment in rev-vdW-DF2, but r²SCAN+rVV10 has a magnetic state that is 3 meV an atom lower, which isn't used.", "method": "Plane-wave PAW DFT in our DFT code. rev-vdW-DF2 made the structures and vibrations, from starts that learned potentials proposed, and r²SCAN+rVV10, optB88-vdW and RPBE are single points on those structures. optB88-vdW is close kin to rev-vdW-DF2, so their agreement shows little, and RPBE has no dispersion, so it binds large fragments too weakly. A star marks what is adsorbed. Each fragment is alone in its cell on a clean face, where a film that grows is crowded and rough. Energies are electronic, with no zero-point energy unless they say so. The slab is Rh64, with its lowest 32 atoms held, in a cell of 1.01 nm² by 22.5 Å, with a dipole correction. Its k-mesh is 2×2 shifted for structures and 3×3 shifted for energies, which are extrapolated from a Gaussian smearing of 0.2 eV. Each energy had a search for lower electronic states. rev-vdW-DF2's also tested for a magnet, and the other methods have spin only where it found one. Wavenumbers are with the slab held still, so by the reduced mass the stretch of a bond to one of its atoms is too low, by up to about half where that atom is much the lighter. Reactants and products are each at their lowest found, and apart, from runs that aren't among those timed here. Atoms count as bonded within 1.22 times the sum of their covalent radii plus 0.1 Å, and hollows of different stacking aren't told apart.", "search": "The learned potential PET-MAD began 18 scans and 40 guesses with the bonds half made, and refined the lowest, which it also tried at 24 other places. Another learned potential climbed from 32 copies of the lowest tops. DFT tried 3 of the lowest paths, and a lower one may exist. Moves between sites and conformers are taken to be faster than the step. One calculator jumped between all these structures, which is the likely cause of any warning on its trajectory's energy.", "known_errors": ["Against 15 barriers of small molecules on Ru, Rh, Ir and NiAl, derived from measurements (three are those of functionals that match molecular beams, one of them RPBE), the mean absolute error was 0.41 eV (46% of the mean size) in rev-vdW-DF2, 0.50 (55%) in r²SCAN+rVV10, 0.35 (39%) in optB88-vdW and 0.16 (18%) in RPBE. On average rev-vdW-DF2 put the 7 from the gas 0.56 eV (77%) too low, the 5 splittings on the surface 0.29 eV (31%) too low and the 3 recombinations 0.28 eV (22%) too high. In rev-vdW-DF2, 29 differences between them of over 0.2 eV (0.87 on average) were 58% off, and 86% had the right sign. So rev-vdW-DF2 missed our pass mark (0.2 eV and 25%, with differences under 50% off and 85% right in sign). RPBE met it. Trends between faces are barely tested. No measured case had a halogen, a precursor or a large ligand, or was on Mo or a silicide.", "A random 162 steps were searched again on PET-MAD alone, about three times as hard and from another seed. In rev-vdW-DF2 its top was over 0.1 eV lower (about 14% of a typical barrier) in 24, and that much higher in 11. Only 10 of the lower ones were converged saddles that lead to the products, and those were at most 0.5 eV lower.", "As a test of the program alone, VASP made r²SCAN+rVV10 single points on the same structures for 1099 steps of smaller fragments without spin. Its barriers differed from our DFT code's by a mean 0.004 eV (0.6% of their mean size), and by at most 0.03."], "outcome": "The top is a saddle that was converged on DFT's forces, with a negative curvature along its mode. DFT relaxations from its two sides gave the structures before and after it. Those could stop at 0.05 eV/Å, so either may be a shelf and no true minimum.", "top_above_the_reactants_eV": {"rev-vdW-DF2": 1.56, "r²SCAN+rVV10": 1.63, "optB88-vdW": 1.6, "RPBE": 1.57, "range": "0.07 eV, 4% of their mean size (0.07 eV without RPBE)"}, "reaction_energy_eV": {"rev-vdW-DF2": 0.37, "r²SCAN+rVV10": 0.28, "optB88-vdW": 0.4, "RPBE": 0.43, "range": "0.15 eV, 41% of their mean size (0.12 eV without RPBE)", "signs": "agree"}, "rates": {"about": "By transition-state theory, at kT/h over the highest in free energy of the top and the two sides, with no tunnelling, diffusion or count of equivalent paths. Where two fragments meet, a constant is per site, and is to be multiplied by both coverages. The adsorbate's atoms vibrate harmonically on a rigid slab, with imaginary modes and those under 50 cm⁻¹ raised to that, which understates the entropy of what is loosely bound.", "°C": [200, 300, 400], "forward": {"rev-vdW-DF2_zero_point_change_to_the_top_eV": -0.15, "rev-vdW-DF2_prefactor_over_the_top_at_300_°C_per_s": "1.3e+13", "log10_rate_constant_per_s": {"rev-vdW-DF2": [-2.0, 0.7, 2.6], "r²SCAN+rVV10": [-2.8, 0.1, 2.0], "optB88-vdW": [-2.4, 0.3, 2.3], "RPBE": [-2.2, 0.6, 2.5], "range": [0.8, 0.6, 0.6], "range_without_RPBE": [0.8, 0.6, 0.6]}}, "backward": {"rev-vdW-DF2_zero_point_change_to_the_top_eV": -0.12, "rev-vdW-DF2_prefactor_over_the_top_at_300_°C_per_s": "4.6e+12", "log10_rate_constant_per_s": {"rev-vdW-DF2": [1.3, 3.3, 4.7], "r²SCAN+rVV10": [-0.5, 1.8, 3.4], "optB88-vdW": [1.1, 3.2, 4.6], "RPBE": [1.7, 3.6, 5.0], "range": [2.2, 1.8, 1.6], "range_without_RPBE": [1.8, 1.5, 1.3]}}}, "in_rev-vdW-DF2": {"apart": {"NH*": "N to 3 Rh", "O*": "O to 3 Rh", "N*": "N to 3 Rh", "OH*": "O to 3 Rh"}, "along_the_path": {"before": {"eV_against_the_top_on_the_structures_mesh": -1.4, "parting_N1–H2_Å": 1.03, "forming_H2–O3_Å": 3.05, "bonded": "N to 3 Rh; O to 3 Rh"}, "top": {"eV_against_the_top_on_the_structures_mesh": 0.0, "parting_N1–H2_Å": 1.29, "forming_H2–O3_Å": 1.3, "bonded": "N to 3 Rh; O to 3 Rh"}, "after": {"eV_against_the_top_on_the_structures_mesh": -0.9, "parting_N1–H2_Å": 3.31, "forming_H2–O3_Å": 0.97, "bonded": "N to 3 Rh; O to 3 Rh"}}, "at_the_top": {"bonds_to_the_slab_Å": {"N1–Rh(s)": [1.93, 2.0, 2.0], "O3–Rh(s)": [2.02, 2.11, 2.39]}, "own_bonds_Å": {"N1–H2": 1.29}, "bader_charge_e": -1.16, "bader_charges_e": {"N1": -0.83, "H2": 0.51, "O3": -0.85}, "work_function_eV": {"clean": 5.43, "with_it": 5.54}, "d_band_centre_of_the_bonded_atoms_when_clean_eV": -1.77, "largest_move_of_a_slab_atom_Å": 0.15, "wavenumbers_cm-1": "1636i 227 293 408 455 501 567 1053 1476", "structure_Å": "N1 0.00 0.00 1.26; H2 -1.13 -0.14 1.86; O3 -2.39 -0.10 1.52; Rh(s) 1.43 0.86 0.15; Rh(s) 0.12 -1.51 0.07; Rh(s) -1.29 0.92 0.04; Rh(s) -2.63 -1.49 0.08; Rh(s) -3.99 0.88 0.04"}}, "run_times": ["a search for a fragment's poses with the learned potential PET-MAD (66 atoms): 81 s on 16 vCPUs (AMD EPYC).", "a search for a step's saddles with the learned potential PET-MAD (67 atoms): 452 s on 16 vCPUs (AMD EPYC).", "rev-vdW-DF2 search for a saddle and its ends in our DFT code, with the learned potential PET-MAD choosing the steps, 2 runs (67 atoms): 281 to 426 s each on 16 vCPUs (AMD EPYC).", "rev-vdW-DF2 relaxation of a slab in our DFT code (64 atoms): 27 s on 16 vCPUs (AMD EPYC).", "rev-vdW-DF2 single point on a slab in our DFT code, with a search for lower electronic states, 3 runs (64 to 67 atoms): 21 to 254 s each on 16 vCPUs (AMD EPYC).", "r²SCAN+rVV10 single point on a slab in our DFT code, with a search for lower electronic states, 2 runs (64 to 67 atoms): 103 to 121 s each on 16 vCPUs (AMD EPYC).", "optB88-vdW single point on a slab in our DFT code, with a search for lower electronic states, 2 runs (64 to 67 atoms): 35 to 43 s each on 16 vCPUs (AMD EPYC).", "RPBE single point on a slab in our DFT code, with a search for lower electronic states, 2 runs (64 to 67 atoms): 26 to 34 s each on 16 vCPUs (AMD EPYC).", "searches for saddles and their ends with a learned potential, and not DFT (67 atoms): 13 s on one shared H100.", "rev-vdW-DF2 force constants of an adsorbate by finite differences in our DFT code (67 atoms): 191 s on 16 vCPUs (AMD EPYC)."]}